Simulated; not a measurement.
{"formula": "SrCaZnSbP", "space_group": "Cmc2_1", "property": "spin–orbit splittings at the band edges", "method": {"name": "r²SCAN with spin–orbit coupling", "program": "dft", "known_error": "In our tests on 11 semiconductors with no atom heavier than tellurium, r²SCAN's split-off energies were typically 5% under the measured ones (in Carrier and Wei, arXiv:cond-mat/0403409), while its gaps are usually too narrow, and its spin splittings have had only one test against measurement (Sakano et al., arXiv:1205.3005)."}, "notes": ["The bands, and so the gap, were made self-consistent with spin–orbit coupling, with no atom moved.", "Coordinates of k are in the reciprocal axes of the conventional cell."], "caution": "Some of these results are doubtful; see the notes after them.", "values": {"r²SCAN_gap_without_the_coupling_eV": 0.37, "r²SCAN_gap_with_the_coupling_eV": 0.33, "valence_top_at": "near k = (0.01, 0.01, 0)", "conduction_bottom_at": "near k = (0.47, 0.03, 0)", "valence_spin_splitting_meV": 15, "valence_spin_splitting_coefficient_α_eV_Å": 0.75, "conduction_spin_splitting_meV": 4}, "structure": {"cell": {"a": 4.272, "b": 17.81, "c": 7.123}, "sites": [["Sr", "4a", 0, 0.0093, 0], ["Ca", "4a", 0, 0.1915, 0.2372], ["Zn", "4a", 0, 0.3642, 0.0627], ["Sb", "4a", 0, 0.1708, 0.7522], ["P", "4a", 0, 0.4225, 0.7712]], "relaxed_in": "r²SCAN+rVV10", "starting_structure": "a calculated one from the Open Quantum Materials Database"}, "ground_state": {"method": "r²SCAN+rVV10", "program": "dft", "energy_above_hull_meV_per_atom": 55, "magnetic_order": "none"}, "notes_on_the_results": {"notes": ["r²SCAN's gap with the coupling, 0.33 eV, is well under HSE06's with spin–orbit coupling, 0.61, which can make the spin splittings many times too large.", "Without the coupling, neither edge is a threefold level that lies clear of the other bands, so no split-off energy is given.", "Spins at the valence edge: the band's two branches lie 15 meV apart. The edge lies 0.010 Å⁻¹ from Γ, where time reversal makes them meet, and 3.6 meV higher than the band there. Near Γ they part by 2αk, with a linear coefficient α of 0.75 eV Å along [1 0 0] and next to nothing across it. The spins keep mostly to one axis, along [0 1 0]. Their component along it makes up 100% of their squared length, with each direction of k weighted by its splitting squared. Rashba's pattern makes up 48% of the spins' squared length, with the same weights.", "Spins at the conduction edge: the band's two branches lie 4.3 meV apart. The edge lies 0.172 Å⁻¹ from the zone-boundary point k = (0.5, 0.5, 0), where time reversal makes them meet, and 55 meV lower than the band there. That is more than the splitting, so the edge has been moved by something else, and no linear coefficient describes it. Close to that point the band's branches part by 2αk, with α of 0.12 eV Å roughly along [1 0 0] and next to nothing across it, which doesn't count as the edge's.", "The remaining notes are on the crystal's structure and ground state.", "In r²SCAN+rVV10, a gap as narrow as this crystal's is often half the real one, or less."]}, "run_times": {"this_property": ["r²SCAN single point, 2 runs (10 atoms): 10 s (40 k-points) and 20 s (162 k-points) on 4 vCPUs (AMD EPYC).", "r²SCAN single point with band energies (10 atoms, 120 k-points, bands at 119 k-points): 16 s on 16 vCPUs (AMD EPYC).", "r²SCAN single point with band energies, 2 runs (10 atoms, 120 k-points): 19 s (bands at 7 k-points) and 20 s (bands at 24 k-points) on 4 vCPUs (AMD EPYC).", "r²SCAN+SOC single point with band energies (10 atoms, 60 k-points, with a search for the band edges over many further k-points): 53 s on 16 vCPUs (AMD EPYC).", "Together these used 23 vCPU-minutes."]}}